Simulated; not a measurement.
{"film": "amorphous SiOCN with 11% H", "guest": "Os", "method": "Plane-wave PAW DFT in our DFT code, at Γ, in fixed periodic cells with one added atom of the guest. Many starts were proposed by a learned potential, and r²SCAN found every structure here, with a cutoff of 330 eV, coarse grids and a held total spin. Energies are single points at those structures, with a free spin and the program's search for lower electronic states, in r²SCAN, r²SCAN+rVV10 and PBEsol at 570 eV, and in HSE06 and DD-PBE0 at 510 eV. (The cutoffs are smooth, and the program's warnings quote their upper ends, 10% higher.) Another method may prefer another site, spin or path than r²SCAN's. DD-PBE0 is PBE0 with 1/ε∞ of exact exchange, here 0.36. A full shell with a wide gap was tested for a magnetic state only in r²SCAN. There is no spin–orbit coupling, and no thermal or zero-point term. A cell's highest filled and lowest empty Kohn–Sham levels are given where they lie at the guest, shifted for its images, which can put them outside the gap.", "cells": "The film is modelled by 5 periodic cells, with no surface, which were chosen from 12 for a low energy and a wide gap. Each was built from chosen groups, with no dangling bond, by Wooten, Winer and Weaire's bond switching on our own rough springs, at a chosen 2.25 g/cm³, so its chemistry is assumed, and a deposited film has more defects. The learned potential PET-MAD-S 1.6 then relaxed each, with or without a brief anneal, and kept whichever of 40 or more local disturbances lowered it, and r²SCAN+rVV10 relaxed it to zero stress. This record uses 3 of them.", "check_against_measurements": "We found no measured energy of solution or charge level to check these against. Ten ions' bonds in silica, two silicate glasses and As₂Se₃ were a mean of 3.7% from those in X-ray absorption, and mostly too long, which missed our mark of 3%. The measured ions have compensating charges nearby, which these lack, and six are in a glass of another composition.", "known_errors": "Cells scatter by a median 0.14 eV, and in 10 trials another seed's first search moved the stablest energy by a mean of 0.15 eV (each about 6% of a typical one), and at worst by 0.65 eV. In cells four times as large, 9 energies at charge +1 moved by a mean of 0.02 eV (about 1%), 16 at +2 by 0.10 eV (2%), and 10 at higher charges by 0.25 eV (5%), and at worst by 0.53 eV. About a tenth of charged sites have a potential that is centred away from the guest, and can be further off. VASP's r²SCAN, at the same structures, differed from 21 energies of solution by a mean of 0.04 eV (1.5%). A search twice as hard found a site over 0.1 eV lower for 16 of 81 charges, and ended that much higher for 3. Real films have rarer and deeper sites, and other defects, than a few small cells do, and their density may differ.", "film_alone": {"atoms_in_a_cell": {"Si": 40, "O": 40, "N": 18, "C": 10, "H": 14}, "density_g_per_cm3": 2.35, "r²SCAN_permittivity_at_Γ_as_a_median_of_three_cells": {"static": 4.79, "optical": 2.75}, "gap_at_Γ_eV": {"r²SCAN": 4.75, "r²SCAN+rVV10": 4.66, "PBEsol": 4.15, "HSE06": 5.63, "DD-PBE0": 7.36}}, "definitions": "An energy of solution is that of moving one atom from its own crystal (hcp Os, relaxed in each semilocal method on a dense mesh), or from the vacuum, to the lowest site found in a cell. Any electrons go to or from the middle of that method's gap. A real contact sets another Fermi level, and each eV higher adds the charge × 1 eV, so a negative energy needn't mean that the metal dissolves. A charge is the whole cell's, and needn't be the guest's oxidation state. Its images are corrected by Kumagai and Oba's scheme. Charges from −1 to +3 were tried. A learned potential relaxed over 100 starts in a cell, in its voids and its bonds, and at each charge r²SCAN relaxed the lowest few and some others. In cell 1 r²SCAN also started from low sites found there for Fe. The guest replaces no atom, so a slow reaction with the film could end lower. A charge has values only if r²SCAN leaves no loose electron, hole or spin in the film in at least half of the cells, though the film's own bonds may take up or give a pair of electrons. A level under 0 or over the gap lies in a band. Two of the film's atoms count as bonded up to 0.33 Å over their covalent radii's sum, unless both are Si, Ge, B or P and they share two or more N, O or C neighbours. A bond is listed as broken or made only if their distance also changes by over 0.5 Å, and a metal's contacts with metals, Si or Ge aren't listed.", "stablest_charge_at_mid-gap": {"r²SCAN": "0", "r²SCAN+rVV10": "0", "PBEsol": "0", "HSE06": "0", "DD-PBE0": "0"}, "its_mean_energy_of_solution_eV": {"from_its_crystal": {"r²SCAN": 3.46, "r²SCAN+rVV10": 3.53, "PBEsol": 3.64}, "from_the_free_atom": {"r²SCAN": -4.62, "r²SCAN+rVV10": -5.03, "PBEsol": -5.82, "HSE06": -4.01, "DD-PBE0": -3.65}}, "references'_moments_μB": {"the_free_atom": 4.0}, "mean_charge_levels_over_the_valence_edge_eV": {"r²SCAN": {"+3/+2": -0.89, "+2/+1": 0.2, "+1/0": 0.95, "0/−1": 3.13}, "r²SCAN+rVV10": {"+3/+2": -0.88, "+2/+1": 0.21, "+1/0": 0.95, "0/−1": 3.13}, "PBEsol": {"+3/+2": -0.97, "+2/+1": 0.16, "+1/0": 0.59, "0/−1": 2.96}, "HSE06": {"+3/+2": -0.29, "+2/+1": 0.77, "+1/0": 1.54, "0/−1": 3.86}, "DD-PBE0": {"+3/+2": 0.61, "+2/+1": 1.68, "+1/0": 2.53, "0/−1": 4.8}}, "methods_agree_on": {"the_stablest_charge": true, "the_sign_from_its_crystal": true, "the_sign_from_the_free_atom": true}, "by_charge": {"−1": {"mean_from_its_crystal_eV": {"r²SCAN": 4.22, "r²SCAN+rVV10": 4.33, "PBEsol": 4.52}, "mean_from_the_free_atom_eV": {"r²SCAN": -3.87, "r²SCAN+rVV10": -4.23, "PBEsol": -4.94, "HSE06": -2.97, "DD-PBE0": -2.54}, "r²SCAN_lowest_sites": {"cell 1": {"from_its_crystal_eV": 4.93, "charge_correction_in_that_eV": 0.36, "film's_bonds_changed": {"broken": {"Si–C": 3}, "made": {"Si–Si": 1}}, "neighbours_Å": "C 1.99, C 2.23, Si 2.26, O 2.35, Si 2.38, Si 2.40", "guest's_Bader_charge_e": -0.69, "cell's_moment_μB": 1.0, "guest's_Hirshfeld_moment_μB": 0.72, "highest_filled_level": {"over_the_film's_valence_edge_eV": 2.23, "share_on_the_guest": 0.18}, "lowest_empty_level": {"over_the_film's_valence_edge_eV": 3.62, "share_on_the_guest": 0.59}, "atoms_within_3.6_Å_of_the_guest_xyz": "C 0.13 -1.67 1.06; C 0.48 2.12 0.50; Si -0.27 1.24 1.87; O 1.20 -1.58 -1.25; Si -2.29 -0.51 -0.38; Si -1.02 1.07 -1.89; H 1.57 2.22 0.55; Si 0.83 -2.77 -0.11; H 0.02 2.95 0.00; O -2.52 0.32 -1.82; O -0.20 0.59 -3.22; O 0.65 0.83 3.13; N -3.26 0.12 0.91; Si -0.94 -2.43 2.21; O -1.72 1.50 2.59"}, "cell 2": {"from_its_crystal_eV": 3.7, "charge_correction_in_that_eV": 0.35, "film's_bonds_changed": {"broken": {"Si–C": 2}}, "neighbours_Å": "C 2.06, C 2.14, Si 2.22, Si 2.26, Si 2.31, N 2.41", "guest's_Bader_charge_e": -1.14, "cell's_moment_μB": 1.0, "guest's_Hirshfeld_moment_μB": 0.44, "highest_filled_level": {"over_the_film's_valence_edge_eV": 2.59, "share_on_the_guest": 0.39}, "lowest_empty_level": {"over_the_film's_valence_edge_eV": 3.92, "share_on_the_guest": 0.38}, "atoms_within_3.6_Å_of_the_guest_xyz": "C -0.21 1.91 0.74; C -0.90 -1.89 -0.47; Si 0.05 0.67 2.12; Si -0.55 1.83 -1.20; Si 2.16 0.82 -0.18; N -0.94 0.31 -2.20; Si -2.01 -0.88 -1.54; Si 0.62 -2.88 -0.66; O 1.87 -2.14 -1.33; N -3.14 -0.03 -0.46; N 3.15 -0.10 0.99; Si -1.82 -2.69 0.87; O 1.46 0.66 2.96; C 2.73 0.55 -1.99; Si 2.47 -0.55 2.52; N -2.10 2.57 -1.32; O 2.63 2.44 -0.05"}, "cell 3": {"from_its_crystal_eV": 4.02, "charge_correction_in_that_eV": 0.35, "film's_bonds_changed": {"broken": {"Si–C": 1, "C–H": 1}}, "neighbours_Å": "H 1.60, C 1.87, Si 2.31, O 2.47, Si 2.57", "guest's_Bader_charge_e": -0.28, "cell's_moment_μB": 1.0, "guest's_Hirshfeld_moment_μB": 0.46, "highest_filled_level": {"over_the_film's_valence_edge_eV": 3.36, "share_on_the_guest": 0.41}, "lowest_empty_level": {"over_the_film's_valence_edge_eV": 4.59, "share_on_the_guest": 0.4}, "atoms_within_3.6_Å_of_the_guest_xyz": "H 0.25 -1.58 0.05; C 0.69 0.58 1.64; Si 1.96 -0.07 -1.21; O -1.27 2.12 0.19; H 1.56 -0.03 1.94; Si -2.25 1.05 -0.67; O -2.96 0.06 0.46; O 1.89 -1.35 -2.28; Si 0.37 1.99 2.72; O 3.38 -0.18 -0.29; N -2.61 0.26 -2.18"}}}, "0": {"mean_from_its_crystal_eV": {"r²SCAN": 3.46, "r²SCAN+rVV10": 3.53, "PBEsol": 3.64}, "mean_from_the_free_atom_eV": {"r²SCAN": -4.62, "r²SCAN+rVV10": -5.03, "PBEsol": -5.82, "HSE06": -4.01, "DD-PBE0": -3.65}, "r²SCAN_lowest_sites": {"cell 1": {"from_its_crystal_eV": 4.03, "film's_bonds_changed": {"broken": {"Si–C": 2}}, "neighbours_Å": "C 1.84, Si 2.27, Si 2.31, N 2.46", "guest's_Bader_charge_e": -0.82, "cell's_moment_μB": 0, "highest_filled_level": {"over_the_film's_valence_edge_eV": 1.29, "share_on_the_guest": 0.66}, "lowest_empty_level": {"over_the_film's_valence_edge_eV": 3.42, "share_on_the_guest": 0.39}, "atoms_within_3.6_Å_of_the_guest_xyz": "C 1.43 0.00 -1.16; Si -0.43 -2.23 0.13; Si 1.31 -0.39 1.86; N -2.10 0.59 1.14; H 2.26 0.72 -1.10; H 1.50 -0.64 -2.06; O -1.39 2.30 -0.60; Si -0.94 0.99 2.48; N -0.07 -0.40 2.99; O 0.09 2.24 2.21; C -1.72 -2.28 1.59; O 2.28 0.79 2.38; Si -2.67 2.11 0.41; O -0.87 -3.08 -1.25; Si -2.99 -0.87 1.62; O 2.28 -1.66 2.23"}, "cell 2": {"from_its_crystal_eV": 3.4, "film's_bonds_changed": {"broken": {"Si–C": 2}}, "neighbours_Å": "C 1.97, C 2.16, Si 2.23, Si 2.31, Si 2.35, N 2.41, O 2.50", "guest's_Bader_charge_e": -0.75, "cell's_moment_μB": 0, "highest_filled_level": {"over_the_film's_valence_edge_eV": 0.8, "share_on_the_guest": 0.41}, "lowest_empty_level": {"over_the_film's_valence_edge_eV": 2.69, "share_on_the_guest": 0.38}, "atoms_within_3.6_Å_of_the_guest_xyz": "C -0.30 1.81 0.71; C -1.08 -1.83 -0.38; Si -0.06 0.61 2.15; Si -0.67 1.84 -1.23; Si 2.16 0.94 -0.09; N -1.04 0.31 -2.15; O 1.51 -1.71 -1.03; Si -2.16 -0.85 -1.48; Si 0.43 -2.84 -0.58; N 3.08 -0.01 1.10; N -3.26 0.01 -0.40; C 2.66 0.64 -1.92; O 1.32 0.66 3.03; Si -1.95 -2.66 0.97; Si 2.39 -0.51 2.61; C 0.64 2.90 -2.03; Si 2.84 -1.17 -1.87"}, "cell 3": {"from_its_crystal_eV": 2.96, "film's_bonds_changed": {"broken": {"Si–C": 2, "C–H": 1}}, "neighbours_Å": "H 1.66, C 1.69, O 2.20, Si 2.36, Si 2.53", "guest's_Bader_charge_e": 0.08, "cell's_moment_μB": 0, "highest_filled_level": {"over_the_film's_valence_edge_eV": 0.62, "share_on_the_guest": 0.67}, "lowest_empty_level": {"over_the_film's_valence_edge_eV": 3.63, "share_on_the_guest": 0.41}, "atoms_within_3.6_Å_of_the_guest_xyz": "H -0.57 -0.32 -1.53; C 0.41 -1.49 0.69; O -1.58 1.51 -0.25; Si 1.78 -0.49 -1.47; Si 0.22 1.41 2.09; H 0.51 -2.50 1.08; Si -2.80 0.66 -1.01; O -3.24 -0.39 0.14; O 3.20 -0.66 -0.63; O -1.22 2.27 2.18; O 1.56 -1.80 -2.47; N 2.18 0.82 -2.56; O 1.12 2.76 1.78; Si -2.26 2.56 0.98"}}}, "+1": {"mean_from_its_crystal_eV": {"r²SCAN": 4.88, "r²SCAN+rVV10": 4.91, "PBEsol": 5.12}, "mean_from_the_free_atom_eV": {"r²SCAN": -3.2, "r²SCAN+rVV10": -3.65, "PBEsol": -4.34, "HSE06": -2.73, "DD-PBE0": -2.5}, "r²SCAN_lowest_sites": {"cell 1": {"from_its_crystal_eV": 5.66, "charge_correction_in_that_eV": 0.33, "film's_bonds_changed": {"broken": {"Si–C": 2}}, "neighbours_Å": "C 1.84, Si 2.34, N 2.39, Si 2.39, O 2.65", "guest's_Bader_charge_e": -0.34, "cell's_moment_μB": 1.0, "guest's_Hirshfeld_moment_μB": 0.9, "lowest_empty_level": {"over_the_film's_valence_edge_eV": 0.52, "share_on_the_guest": 0.69}, "atoms_within_3.6_Å_of_the_guest_xyz": "C 1.33 -0.17 -1.26; Si -0.38 -2.30 0.19; N -1.99 0.57 1.19; Si 1.38 -0.42 1.91; H 2.27 0.38 -1.20; H 1.23 -0.76 -2.18; O -1.30 2.23 -0.56; Si -0.92 1.00 2.60; N -0.01 -0.41 2.98; O 0.14 2.18 2.21; C -1.66 -2.29 1.62; Si -2.60 2.11 0.45; O -0.79 -3.08 -1.22; O 2.35 0.78 2.35; Si -2.93 -0.89 1.67; Si -0.93 2.73 -2.09"}, "cell 2": {"from_its_crystal_eV": 4.67, "charge_correction_in_that_eV": 0.28, "film's_bonds_changed": {"broken": {"Si–C": 3}, "made": {"Si–O": 1}}, "neighbours_Å": "C 1.82, C 2.15, Si 2.28, Si 2.37, N 2.46", "guest's_Bader_charge_e": -0.47, "cell's_moment_μB": 1.0, "guest's_Hirshfeld_moment_μB": 0.54, "highest_filled_level": {"over_the_film's_valence_edge_eV": 0.26, "share_on_the_guest": 0.39}, "lowest_empty_level": {"over_the_film's_valence_edge_eV": 1.43, "share_on_the_guest": 0.45}, "atoms_within_3.6_Å_of_the_guest_xyz": "C -0.26 1.79 0.26; C -0.98 -1.85 -0.52; Si -0.27 -0.37 2.23; Si 2.19 0.89 -0.12; N -0.92 0.29 -2.26; Si -0.70 1.88 -1.58; Si -2.08 -0.86 -1.58; O 1.74 -1.94 -1.06; Si 0.51 -2.90 -0.74; N -3.17 0.01 -0.50; O -0.60 -2.29 2.19; O 1.11 -0.20 3.07; N 3.14 -0.03 1.06; Si -1.81 -2.67 0.85; C 2.67 0.57 -1.97"}, "cell 3": {"from_its_crystal_eV": 4.32, "charge_correction_in_that_eV": 0.23, "film's_bonds_changed": {"broken": {"Si–O": 1, "Si–C": 1, "C–H": 1}, "made": {"Si–O": 1}}, "neighbours_Å": "H 1.60, C 1.81, O 1.96, Si 2.30", "guest's_Bader_charge_e": 0.36, "cell's_moment_μB": 1.0, "guest's_Hirshfeld_moment_μB": 0.74, "highest_filled_level": {"over_the_film's_valence_edge_eV": 0.05, "share_on_the_guest": 0.65}, "lowest_empty_level": {"over_the_film's_valence_edge_eV": 1.57, "share_on_the_guest": 0.58}, "atoms_within_3.6_Å_of_the_guest_xyz": "H 0.20 -1.50 0.53; C 0.94 0.73 1.36; O -1.27 0.86 -1.21; Si 1.80 -0.41 -1.38; H 2.02 0.69 1.53; O -1.53 1.97 1.58; Si -0.10 1.81 2.44; Si -2.84 0.67 -1.01; O -3.17 -0.26 0.29; O 3.14 -0.54 -0.44; O 1.53 -1.64 -2.40; N 2.20 0.94 -2.38"}}}, "+2": {"mean_from_its_crystal_eV": {"r²SCAN": 7.06, "r²SCAN+rVV10": 7.03, "PBEsol": 7.04}, "mean_from_the_free_atom_eV": {"r²SCAN": -1.03, "r²SCAN+rVV10": -1.54, "PBEsol": -2.43, "HSE06": -0.69, "DD-PBE0": -0.49}, "r²SCAN_lowest_sites": {"cell 1": {"from_its_crystal_eV": 8.01, "charge_correction_in_that_eV": 1.25, "film's_bonds_changed": {"broken": {"Si–C": 1, "C–H": 2}}, "neighbours_Å": "H 1.59, H 1.60, C 1.71, O 2.23, Si 2.33, N 2.38, C 2.42", "guest's_Bader_charge_e": 0.65, "cell's_moment_μB": 0, "lowest_empty_level": {"over_the_film's_valence_edge_eV": 0.71, "share_on_the_guest": 0.31}, "atoms_within_3.6_Å_of_the_guest_xyz": "H 0.23 -1.42 -0.68; H -0.64 -1.16 0.90; C 1.43 -0.01 0.93; O -0.64 1.91 0.96; Si 1.27 0.24 -1.94; N -2.12 0.39 -1.01; C 0.31 1.83 -1.55; H -2.26 -0.38 -1.67; Si 0.50 2.80 0.11; Si -1.57 1.86 -1.94; O 0.92 -0.84 -3.05; Si 2.28 1.26 2.04; Si -3.37 0.10 0.29; O 2.79 0.73 -2.02; O -2.99 1.11 1.50; Si -1.91 2.18 2.01; C 2.07 2.76 1.01"}, "cell 2": {"from_its_crystal_eV": 6.44, "charge_correction_in_that_eV": 1.14, "film's_bonds_changed": {"broken": {"Si–C": 3}, "made": {"Si–O": 1}}, "neighbours_Å": "C 1.75, C 2.19, N 2.32, Si 2.36, Si 2.40, Si 2.45", "guest's_Bader_charge_e": -0.31, "cell's_moment_μB": 0, "lowest_empty_level": {"over_the_film's_valence_edge_eV": 0.58, "share_on_the_guest": 0.37}, "atoms_within_3.6_Å_of_the_guest_xyz": "C -0.14 1.67 0.51; C -0.91 -1.94 -0.43; N -0.83 0.13 -2.17; Si -0.24 -0.52 2.29; Si 2.27 0.76 -0.09; Si -0.61 1.75 -1.60; Si -2.05 -1.00 -1.50; O 1.81 -2.04 -1.01; N -3.10 -0.13 -0.40; Si 0.58 -3.00 -0.67; O 1.16 -0.30 3.06; O -0.51 -2.36 2.25; N 3.18 -0.17 1.10; C 2.77 0.45 -1.91; Si -1.76 -2.79 0.91; N -2.10 2.46 -1.35; O 2.65 2.37 0.01; C 0.79 2.77 -2.13"}, "cell 3": {"from_its_crystal_eV": 6.72, "charge_correction_in_that_eV": 1.17, "film's_bonds_changed": {"broken": {"Si–O": 1, "Si–C": 1, "C–H": 1}, "made": {"Si–O": 1}}, "neighbours_Å": "H 1.59, C 1.78, O 1.83, Si 2.37", "guest's_Bader_charge_e": 0.61, "cell's_moment_μB": 0, "lowest_empty_level": {"over_the_film's_valence_edge_eV": 0.11, "share_on_the_guest": 0.47}, "atoms_within_3.6_Å_of_the_guest_xyz": "H -0.19 -1.52 0.42; C 0.69 0.60 1.53; O -1.32 0.73 -1.05; Si 1.87 -0.44 -1.40; H 1.59 0.02 1.78; O -1.58 2.02 1.67; Si -2.95 0.65 -0.87; O 3.08 -0.54 -0.34; Si -0.20 1.85 2.58; O 1.50 -1.66 -2.36; O -3.27 -0.26 0.42; N 2.17 0.95 -2.32"}}}, "+3": {"mean_from_its_crystal_eV": {"r²SCAN": 10.32, "r²SCAN+rVV10": 10.24, "PBEsol": 10.08}, "mean_from_the_free_atom_eV": {"r²SCAN": 2.24, "r²SCAN+rVV10": 1.67, "PBEsol": 0.62, "HSE06": 2.42, "DD-PBE0": 2.58}, "r²SCAN_lowest_sites": {"cell 1": {"from_its_crystal_eV": 11.08, "charge_correction_in_that_eV": 2.23, "film's_bonds_changed": {"broken": {"Si–C": 1, "C–H": 2}}, "neighbours_Å": "H 1.59, H 1.60, C 1.71, O 2.23, Si 2.33, N 2.38, C 2.42", "guest's_Bader_charge_e": 0.66, "cell's_moment_μB": 1.0, "atoms_within_3.6_Å_of_the_guest_xyz": "H 0.23 -1.42 -0.69; H -0.64 -1.16 0.89; C 1.43 -0.01 0.93; O -0.64 1.91 0.97; Si 1.27 0.25 -1.94; N -2.13 0.39 -1.00; C 0.31 1.83 -1.55; H -2.26 -0.38 -1.67; Si 0.50 2.80 0.11; Si -1.57 1.86 -1.94; O 0.91 -0.83 -3.06; Si 2.28 1.26 2.04; Si -3.37 0.11 0.29; O 2.79 0.74 -2.02; Si -1.91 2.18 2.02; O -3.00 1.12 1.51; C 2.07 2.76 1.01"}, "cell 2": {"from_its_crystal_eV": 9.9, "charge_correction_in_that_eV": 2.63, "film's_bonds_changed": {"broken": {"Si–C": 3}, "made": {"Si–O": 1}}, "neighbours_Å": "C 1.78, C 2.21, N 2.23, Si 2.43, Si 2.44, O 2.48", "guest's_Bader_charge_e": 0.1, "cell's_moment_μB": 1.0, "guest's_Hirshfeld_moment_μB": 0.63, "lowest_empty_level": {"over_the_film's_valence_edge_eV": -1.25, "share_on_the_guest": 0.53}, "atoms_within_3.6_Å_of_the_guest_xyz": "C -0.21 1.69 0.50; C -1.12 -1.88 -0.35; N -0.99 0.20 -1.99; Si 2.23 0.97 -0.01; Si -0.55 -0.49 2.32; O 1.48 -1.77 -0.90; Si -0.79 1.87 -1.52; Si -2.27 -0.92 -1.38; Si 0.37 -2.92 -0.60; O 0.90 -0.14 2.94; C 2.61 0.59 -1.83; N 3.03 -0.02 1.19; N -3.29 -0.04 -0.28; O -0.70 -2.28 2.31; Si -1.97 -2.75 0.97; Si 2.81 -1.24 -1.78; C 0.61 2.88 -2.04"}, "cell 3": {"from_its_crystal_eV": 9.99, "charge_correction_in_that_eV": 2.78, "film's_bonds_changed": {"broken": {"Si–C": 2}, "made": {"Si–O": 1}}, "neighbours_Å": "C 1.81, O 2.12, O 2.17, O 2.25, Si 2.40, O 2.55", "guest's_Bader_charge_e": 0.59, "cell's_moment_μB": 1.0, "guest's_Hirshfeld_moment_μB": 0.71, "lowest_empty_level": {"over_the_film's_valence_edge_eV": -0.89, "share_on_the_guest": 0.59}, "atoms_within_3.6_Å_of_the_guest_xyz": "C -1.29 -0.34 -1.21; O -1.53 1.32 0.64; O 1.53 -1.43 -0.61; O 1.82 1.31 -0.09; Si -1.04 -1.73 1.28; O 1.87 -0.38 1.69; Si 1.72 -1.91 1.03; Si 1.64 1.38 -1.76; Si -2.58 0.93 -0.65; N 0.29 -2.81 1.27; O -1.08 -1.19 2.79; Si 2.72 1.03 1.40; N 0.32 2.39 -2.16; N 1.92 -0.03 -2.67; Si 1.54 -1.70 -2.36; O -2.52 -2.07 0.74; Si -1.63 -1.63 -2.55; H 0.54 3.53 0.02"}}}}, "notes_on_the_results": {"doubts": ["At charge +3 in cell 1, in r²SCAN, r²SCAN+rVV10, PBEsol, HSE06 and DD-PBE0, a hole lies in the film, or in a new bond between its anions."]}, "run_times": ["the guest's starting places, by geometry alone, 3 runs: 13 to 21 s each on 4 vCPUs (AMD EPYC 9755).", "relaxations with a learned potential, and not DFT, 30 runs (123 atoms): 6 to 28 s each on one shared H100.", "relaxations at each charge, in r²SCAN at the searches' cutoff, in our DFT code, 3 runs (123 atoms): 288 to 348 s each on one H100.", "relaxations at each charge, in r²SCAN at the searches' cutoff, in our DFT code, 6 runs (123 atoms): 137 to 1,285 s each on 4 vCPUs (AMD EPYC 9755).", "single points in r²SCAN, then r²SCAN+rVV10, then PBEsol, with the search for lower states, in our DFT code, 18 runs (122 to 123 atoms): 45 to 437 s each on 8 vCPUs (AMD EPYC, AMD EPYC 9755).", "single points in HSE06, then DD-PBE0, with the search for lower states, in our DFT code, 3 runs (122 atoms): 16 to 19 s each on one H200.", "relaxations of the film with the guest taken out, in r²SCAN at the searches' cutoff, in our DFT code, 3 runs (122 atoms): 442 to 823 s each on 4 vCPUs (AMD EPYC 9755).", "single points in HSE06, then DD-PBE0, with the search for lower states, in our DFT code, 15 runs (123 atoms): 28 to 51 s each on one H100.", "single points in r²SCAN, with the search for lower states, in our DFT code (122 atoms): 110 s on 8 vCPUs (AMD EPYC 9755).", "the free atom in r²SCAN, in our DFT code (1 atoms): 30 s on 8 vCPUs (AMD EPYC).", "the free atom in r²SCAN+rVV10, in our DFT code (1 atoms): 38 s on 8 vCPUs (AMD EPYC).", "the free atom in PBEsol, in our DFT code (1 atoms): 22 s on 8 vCPUs (AMD EPYC).", "the free atom in HSE06, in our DFT code (1 atoms): 49 s on 8 vCPUs (AMD EPYC).", "the free atom in DD-PBE0, in our DFT code (1 atoms): 66 s on 8 vCPUs (AMD EPYC 9755).", "the guest's own crystal, relaxed in r²SCAN, in our DFT code (2 atoms): 19 s on 8 vCPUs (AMD EPYC).", "the guest's own crystal, relaxed in r²SCAN+rVV10, in our DFT code (2 atoms): 22 s on 8 vCPUs (AMD EPYC).", "the guest's own crystal, relaxed in PBEsol, in our DFT code (2 atoms): 13 s on 8 vCPUs (AMD EPYC)."]}